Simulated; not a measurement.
{"formula": "Ba2NdMoO6", "space_group": "C2/m", "property": "effective masses", "method": {"name": "r²SCAN+U without spin–orbit coupling or phonons, as the bare bands' conductivity masses, averaged over each edge's carriers at 300 K", "program": "Our DFT code and BoltzTraP2 26.3.1"}, "notes": ["A carrier's mass is the harmonic mean over directions.", "The distance to the next band is the least at one k-point, among the states within 0.1 eV of the edge.", "The masses are averaged over magnetic domains.", "Real 4f levels, which are left out, can lie within the gap, and then take the place of a band edge.", "The moments are held in their order, which a real crystal may have lost at 300 K. Another order, even of nearly the same energy, can halve or double a heavy mass.", "These masses can depend strongly on the U, and with the same U two codes differed by a quarter in one of our tests. Real carriers in such a crystal may hop as small polarons, which are left out.", "The remaining notes are on the crystal's structure and ground state.", "A measured crystal that otherwise matches it is reported with a distortion to a lower symmetry, which the calculated one lacks.", "Nd is calculated as trivalent, with its 4f electrons held in the core, so their moment and levels are left out. Its PAW file is pslibrary's, regenerated with an added f projector that was set by agreement with VASP.", "The gap in r²SCAN+U may be too narrow, but a U on Mo or W can also open a gap in a crystal that is really a metal.", "r²SCAN+U can choose the wrong magnetic order, or give one to a crystal that really has none.", "A U can give moments to a compound with one d electron that really has none, as it does the metal SrVO₃, and VO₂, whose ions really pair.", "With a U, an order of the d orbitals can distort a crystal far more than it really does."], "caution": "Some of these results are doubtful; see the notes after them.", "values": {"electron_mass_mₑ": 0.94, "electron_masses_by_direction_mₑ": {"at 2° from the normal to the bc plane": 0.62, "at 2° from c": 1.3, "along b": 1.3}, "electron_density_of_states_mass_mₑ": 1.8, "effective_density_of_conduction_states_at_300_K_per_cm3": 6.2e+19, "distance_to_the_next_conduction_band_of_its_spin_eV": 0.18, "hole_mass_mₑ": 4.3, "hole_masses_by_direction_mₑ": {"at 15° from c": 3.1, "along b": 3.2, "at 15° from the normal to the bc plane": 15}, "hole_density_of_states_mass_mₑ": 5.7, "effective_density_of_valence_states_at_300_K_per_cm3": 3.5e+20, "distance_to_the_next_valence_band_of_its_spin_eV": 1.7}, "structure": {"cell": {"a": 10.367, "b": 6.083, "c": 6.123, "beta": 125.72}, "sites": [["Ba", "4i", 0.248, 0, 0.7407], ["Nd", "2a", 0, 0, 0], ["Mo", "2d", 0, 0.5, 0.5], ["O", "4i", 0.2771, 0, 0.217], ["O", "8j", 0.0331, 0.266, 0.3028]], "relaxed_in": "r²SCAN+U (U = 2.7 eV on Mo)", "starting_structure": "a calculated one from the Materials Project"}, "ground_state": {"method": "r²SCAN+U", "program": "our DFT code", "energy_above_hull_meV_per_atom": 4, "magnetic_order_without_4f_moments": "antiferromagnetic"}, "notes_on_the_results": {"notes": ["The magnetic cell is twice as large as the crystal's primitive cell. That folds the bands, so the next band can be the same one, brought from another wavevector.", "The remaining notes are on the crystal's structure and ground state.", "The crystal's relaxation began in space group Fm-3m with 10 atoms in the primitive cell, and didn't keep that symmetry."], "on_the_method": {"known_error": "We have no test on magnets or on bands as narrow as its holes', whose masses depend strongly on the functional and the U, and whose real carriers often hop as small polarons."}}, "run_times": {"this_property": ["Our DFT code, r²SCAN+U single point with band energies, 5 runs (20 atoms, 108 k-points, spin-polarised): from 35 s (bands at 91 k-points) to 63 s (bands at 300 k-points) on 16 vCPUs (AMD EPYC), summing to 4.4 min.", "BoltzTraP2, band interpolation and Boltzmann transport (20 atoms, 6 bands, 620 irreducible k-points): 6 s on 4 vCPUs (AMD EPYC).", "Together these used 71 vCPU-minutes."]}}